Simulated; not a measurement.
{"material": "GaN with Sc on 50% of the cation sites, as a (0001) film at +1% biaxial strain", "series": ["GaN with n Sc on cation sites, in a cell of 48 formula units, as a film at +1% strain: the number n changes", "GaN with 24 Sc on cation sites, in a cell of 48 formula units, as a film: the strain changes"], "method": "Plane-wave PAW DFT in our DFT code, with static nuclei, in a neutral periodic cell of 48 formula units, Ga24Sc24N48. Structures were searched with the learned potential PET-MAD, which also proposed the steps, and relaxed on r²SCAN+rVV10's forces at the k-point (¼, ¼, ¼). Values in r²SCAN, PBEsol and LDA are each relaxed again in that functional, on its own lattice, and HSE06's are single points on the r²SCAN+rVV10 structures. Energies, gaps and charges are taken on four k-points that include Γ, after a search for lower electronic states, which also tries spin in the main method, and in the others if the gap is narrow. A gap is between the last filled and the first empty level there, a defect's included. The smooth cutoff is centred at 570 eV, or 510 eV in HSE06. The film is a bulk cell with no surfaces, whose plane is held at this strain from the same composition's stress-free wurtzite phase (positive is tensile). Its height is free. The cations are in one fixed quasi-random arrangement. Coordinations are Hoppe's effective ones, with their weighted bond lengths. The layered structure is the wurtzite's own cell, relaxed with each column's mean buckling held at zero, so it needn't be a minimum. Two cells' levels are lined up by the mean electrostatic potential at their N atoms. There is no vibrational, surface or interface energy.", "known_errors": ["The checks against measurements give mean differences, for r²SCAN+rVV10 unless another method is named. Our marks were set beforehand. A value's is in brackets, and changes between compositions or stresses have to be within 50% of their size, with 80% going the right way.", "The lattice constant a, against AlScN and GaScN films: 0.8% off on 13 values (mark 1%); the changes are 31% off; 9 of 9 go the right way. This met our marks.", "The ratio c/a, against AlScN, AlBN, GaScN and ZnMgO films: 0.9% off on 20 values (mark 1.5%); the changes are 33% off; 12 of 12 go the right way. This met our marks.", "The HSE06 gap, against AlScN, AlBN, AlYN and ZnMgO films: 12% off on 13 values (mark 10%); the changes are 39% off; 7 of 8 go the right way. This missed our marks.", "The dopant's share past which rock salt is lower than wurtzite, against where it first appears in films: 33% off on 4 values (mark 25%). This missed our marks. It's 49% against 35 to 40% in AlScN, 37% against 58% in ZnMgO, and 19% against 30% in AlCrN.", "Other dopants weren't checked, nor the effects of vacancies or strain.", "VASP's r²SCAN+rVV10 differs by 1% on 7 energies (of 339 meV per formula unit on average).", "In undoped crystals, on 33 energies (of 350 meV per formula unit on average), the differences from the RPA are 3% for r²SCAN+rVV10, 5% for r²SCAN, 9% for PBEsol, 6% for LDA and 4% for HSE06.", "A doped cell's stress-free phases are searched twice, the second time harder. So a lower form may remain.", "Another quasi-random arrangement of the dopants changed 36 energies between phases by 5% on average, and 27 meV per formula unit at most."], "energy_over_the_wurtzite_phase_meV_per_formula_unit": {"layered hexagonal (held flat)": {"r²SCAN+rVV10": 127.1, "r²SCAN": 142.0, "PBEsol": 113.1, "LDA": 102.6, "HSE06": 136.4, "methods_agree_on_the_sign": "yes"}}, "lowest_of_these": {"r²SCAN+rVV10": "wurtzite", "r²SCAN": "wurtzite", "PBEsol": "wurtzite", "LDA": "wurtzite", "HSE06": "wurtzite"}, "changes": {"from": "GaN with Sc on 50% of the cation sites, as a (0001) film at 0% biaxial strain", "the layered hexagonal (held flat) phase's energy over the wurtzite phase's, in meV per formula unit": {"r²SCAN+rVV10": -45.8, "r²SCAN": -46.7, "PBEsol": -44.7, "LDA": -43.7, "HSE06": -46.9, "methods_agree_on_the_sign": "yes"}, "the wurtzite phase's gap, in eV": {"r²SCAN+rVV10": -0.18, "r²SCAN": -0.17, "PBEsol": -0.18, "LDA": -0.23, "HSE06": -0.19, "methods_agree_on_the_sign": "yes"}, "the wurtzite phase's last filled and first empty levels, in eV": {"HSE06": [0.16, -0.03]}}, "phases": {"wurtzite": {"search": "PET-MAD relaxed 17 starts, of which 17 kept this phase, and r²SCAN+rVV10 refined 1.", "r²SCAN+rVV10": {"a_A": 3.417, "c_A": 5.005, "c_over_a": 1.465, "mean_u": 0.4086, "least_and_most_buckling_of_a_column_A": [0.34, 0.56], "volume_per_cation_site_A3": 25.3, "by_element": {"Ga": {"coordination": 4.0, "bond_A": 1.97, "bader_charge_e": 1.63}, "Sc": {"coordination": 4.0, "bond_A": 2.097, "bader_charge_e": 1.89}, "N": {"coordination": 3.9, "bond_A": 2.024, "bader_charge_e": -1.76}}, "mean_stress_in_the_plane_GPa": 1.7}, "r²SCAN": {"a_A": 3.417, "c_A": 5.048}, "PBEsol": {"a_A": 3.414, "c_A": 4.994}, "LDA": {"a_A": 3.392, "c_A": 4.904}, "gap_eV": {"r²SCAN+rVV10": 2.89, "r²SCAN": 2.94, "PBEsol": 2.45, "LDA": 2.51, "HSE06": 3.66}}, "layered hexagonal (held flat)": {"r²SCAN+rVV10": {"a_A": 3.417, "c_A": 4.647, "c_over_a": 1.36, "mean_u": 0.5, "least_and_most_buckling_of_a_column_A": [0.0, 0.0], "volume_per_cation_site_A3": 23.49, "by_element": {"Ga": {"coordination": 3.5, "bond_A": 1.935, "bader_charge_e": 1.67}, "Sc": {"coordination": 4.4, "bond_A": 2.093, "bader_charge_e": 1.88}, "N": {"coordination": 3.8, "bond_A": 2.008, "bader_charge_e": -1.77}}, "mean_stress_in_the_plane_GPa": -12.3}, "r²SCAN": {"a_A": 3.417, "c_A": 4.678}, "PBEsol": {"a_A": 3.414, "c_A": 4.632}, "LDA": {"a_A": 3.392, "c_A": 4.569}, "gap_eV": {"r²SCAN+rVV10": 1.73, "r²SCAN": 1.76, "PBEsol": 1.33, "LDA": 1.27, "HSE06": 2.51}, "last_filled_and_first_empty_levels'_shifts_from_the_wurtzite_phase_eV": {"HSE06": [0.74, -0.41]}}}, "r²SCAN+rVV10_structure_of_the_wurtzite_phase": {"cell_A": [[10.25, 0.0, 0.0], [0.0, 11.836, 0.0], [0.0, 0.0, 10.01]], "fractional_positions": {"Ga": "0.9944 0.0035 0.0029; 0.1675 0.2423 0.0035; 0.9985 0.0096 0.5046; 0.1526 0.2554 0.5060; 0.9950 0.1745 0.7587; 0.1602 0.4115 0.7592; 0.9928 0.6635 0.2569; 0.9918 0.4930 0.5107; 0.9963 0.6606 0.7501; 0.3380 0.1755 0.2643; 0.5018 0.4112 0.2632; 0.5121 0.2497 0.5112; 0.5117 0.9199 0.2560; 0.5036 0.9216 0.7517; 0.8340 0.2507 0.0045; 0.6709 0.0057 0.5090; 0.8329 0.2501 0.5086; 0.6734 0.1686 0.7592; 0.8303 0.4139 0.7568; 0.6636 0.4930 0.0048; 0.8321 0.9116 0.2631; 0.6786 0.4995 0.5054; 0.8315 0.7396 0.5074; 0.6759 0.6613 0.7617", "Sc": "0.9973 0.1642 0.2446; 0.1600 0.4122 0.2394; 0.9947 0.4965 0.9863; 0.1609 0.7506 0.0013; 0.1595 0.9213 0.2444; 0.1531 0.7503 0.4919; 0.1645 0.9227 0.7482; 0.3368 0.0083 0.0066; 0.4989 0.2539 0.9898; 0.3390 0.0039 0.4824; 0.3299 0.1693 0.7313; 0.5071 0.4198 0.7343; 0.3367 0.4953 0.9989; 0.5012 0.7515 0.9858; 0.3358 0.6681 0.2536; 0.3266 0.4909 0.4910; 0.5131 0.7522 0.5050; 0.3274 0.6651 0.7388; 0.6769 0.9989 0.9910; 0.6650 0.1638 0.2462; 0.8289 0.4181 0.2486; 0.8402 0.7529 0.9932; 0.6687 0.6659 0.2389; 0.8385 0.9184 0.7289", "N": "0.9827 0.9950 0.1988; 0.1762 0.2383 0.1989; 0.9942 0.1696 0.4521; 0.1469 0.4124 0.4476; 0.0027 0.0191 0.6981; 0.1492 0.2567 0.6997; 0.9980 0.1685 0.9567; 0.1659 0.4030 0.9598; 0.9942 0.5086 0.1922; 0.1568 0.7461 0.2183; 0.9853 0.6534 0.4536; 0.1552 0.9252 0.4545; 0.9971 0.4949 0.7114; 0.1513 0.7494 0.7036; 0.0012 0.6644 0.9426; 0.1614 0.9262 0.9662; 0.3461 0.0088 0.2246; 0.4927 0.2544 0.2026; 0.3334 0.1848 0.4668; 0.5150 0.4124 0.4655; 0.3420 0.9945 0.6954; 0.5139 0.2458 0.7088; 0.3253 0.1718 0.9387; 0.5075 0.4220 0.9400; 0.3403 0.4938 0.2187; 0.4996 0.7610 0.2023; 0.3351 0.6681 0.4685; 0.5190 0.9226 0.4521; 0.3192 0.4911 0.7030; 0.5141 0.7513 0.7177; 0.3291 0.6652 0.9533; 0.5014 0.9225 0.9459; 0.6744 0.9899 0.2009; 0.8316 0.2513 0.1975; 0.6712 0.1667 0.4559; 0.8334 0.4112 0.4575; 0.6630 0.0079 0.7067; 0.8317 0.2520 0.7045; 0.6762 0.1710 0.9569; 0.8208 0.4089 0.9525; 0.6523 0.4928 0.1992; 0.8424 0.7545 0.2025; 0.6762 0.6586 0.4482; 0.8352 0.9149 0.4661; 0.6824 0.5057 0.6994; 0.8343 0.7388 0.7043; 0.6727 0.6548 0.9608; 0.8474 0.9208 0.9344"}}, "run_times": ["one phase's search with PET-MAD, and its r²SCAN+rVV10 relaxations in our DFT code (96 atoms): 161 s on 4 vCPUs (AMD EPYC).", "one phase's search with PET-MAD, and its r²SCAN+rVV10 relaxations in our DFT code (96 atoms): 159 s on 8 vCPUs (AMD EPYC).", "one phase's r²SCAN+rVV10 relaxations in our DFT code as a clamped film, with starts and steps from PET-MAD (96 atoms): 159 s on 8 vCPUs (AMD EPYC).", "one route's r²SCAN+rVV10 relaxations and elastic bands in our DFT code, with starts and steps from PET-MAD (96 atoms): 1,143 s on 8 vCPUs (Intel Xeon).", "r²SCAN+rVV10 single points in our DFT code, with a search for lower electronic states and Bader charges (96 atoms): 624 s on 16 vCPUs (Intel Xeon Platinum 8488C).", "the phases, bands and saddle relaxed again in r²SCAN, in our DFT code, with steps from PET-MAD (96 atoms): 948 s on 8 vCPUs (Intel Xeon).", "r²SCAN single points in our DFT code, with a search for lower electronic states (96 atoms): 256 s on 16 vCPUs (AMD EPYC 9755).", "the phases, bands and saddle relaxed again in PBEsol, in our DFT code, with steps from PET-MAD (96 atoms): 573 s on 8 vCPUs (AMD EPYC 9755).", "PBEsol single points in our DFT code, with a search for lower electronic states (96 atoms): 85 s on 16 vCPUs (AMD EPYC 9755).", "the phases, bands and saddle relaxed again in LDA, in our DFT code, with steps from PET-MAD (96 atoms): 1,246 s on 8 vCPUs (Intel Xeon).", "LDA single points in our DFT code, with a search for lower electronic states (96 atoms): 228 s on 16 vCPUs (AMD EPYC 9755).", "HSE06 single points in our DFT code, with a search for lower electronic states (96 atoms): 45 s on one H100."]}